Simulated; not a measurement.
{"title": "The resistivity that dilute Ga adds to Au", "method": "Plane-wave PAW DFT in our DFT code, at 570 eV with a Fermi–Dirac smearing of 0.1 eV. In a small cell of 64 sites, r²SCAN relaxed each defect from one or more shaken starts with no symmetry, and the lowest end was searched for lower electronic and magnetic states in each functional but LAK, which is run without spin, and only where r²SCAN finds no moment. A moment that gains under 0.01 eV is dropped. That form, and up to two within 0.2 eV of it, were then relaxed with their symmetry held in a large cell of 216 sites at the crystal's own lattice, which chose between them. The resistivity is that of a lone defect in the infinite metal, to all orders in the large cell's self-consistent potential (on 4×4×4 k-points), and is averaged over its equivalent sites and orientations. One at.% is one defect for each 100 of the crystal's atoms. PBEsol, RPBE and LAK take the same structure, scaled to their own volume of the crystal. It's the cold, dilute limit, with no phonons, clusters or Kondo effect, and with no spin–orbit coupling unless that is named.", "our tests": "In our r²SCAN tests on about ten symmetric defects in six good metals, a denser mesh or a smearing of 0.04 eV changed the resistivity by at most 2%, and a cell of half the size by at most 4% (or 5% for one very weak scatterer). On 28 impurities' places, about twice as many fresh starts of the same kinds found nothing lower by more than about 0.01 eV, but other kinds of start often did. The functionals' spread is no bound on the error. Where H, B, C, N, O, F, P, S, Cl or Ar stands for a host atom, it was also searched from farther off that site. That found a lower form or pair at about one site in five, as their records say. Other guests had that search only in a few roomy hosts. About 600 of the searched sites also had a wider search in VASP, which led to a still lower form or pair at about 4% of them, so some of the rest probably have one too.", "lab check": "This method passed its lab check on elemental metals. The main method differed from the measured residual resistivities of 67 solutes and vacancies, in 12 elemental metals, by 30% on average, where our limit for passing is 35%. The 6 vacancies were off by a factor of 1.6 on average (5 too high), and the 12 solutes in cobalt by a factor of 1.6 on average (11 too low). The worst was a magnetic solute, too low by a factor of 4.9 in r²SCAN, but within a quarter in three other functionals. The main method differed from 6 less certain values, among them Ru's only two, by a factor of 2.3 on average. We found no measurement for Rh, Ir or a compound.", "host": {"formula": "Au", "structure": "fcc", "space group": "Fm-3m (225)", "a, b and c in r²SCAN, Å": [4.124, 4.124, 4.124]}, "defects": [{"defect": "Ga on the Au site", "the added resistivity in the dilute limit, in µΩ·cm per at.%, as a mean over directions": {"r²SCAN": 2.11, "PBEsol": 2.1, "RPBE": 2.36, "LAK": 2.4}, "the methods' range, as % of their mean": 13, "that resistivity from the small cell, in r²SCAN": {"relaxed": 2.11, "with the host's atoms left on their sites": 2.07, "relaxed, with spin–orbit coupling": 2.19}, "the relaxed defect, in r²SCAN": {"nearest atoms' distances from it, Å (and those of their sites in the perfect crystal)": ["12 Au at 2.89 (2.92)"], "largest move of a host atom, Å": 0.03, "swelling of the crystal at a fixed number of sites, Å³, from the stress": -1.9, "Bader charge, e": 0.74}, "search": {"starts": 1}}], "series": ["The resistivity of Ga in place of an atom in conductors for wiring", "The resistivity of foreign atoms on the Au site of Au"], "structures, in r²SCAN": {"crystal": {"primitive vectors, Å": [[0.0, 2.0622, 2.0622], [2.0622, 0.0, 2.0622], [2.0622, 2.0622, 0.0]], "atoms, Å": ["Au 0 0 0"], "supercell, in primitive vectors": [[6, 0, 0], [0, 6, 0], [0, 0, 6]]}, "Ga on the Au site": {"place in the crystal, Å": [0.0, 0.0, 0.0], "nearest atoms, from there": ["Ga 0 0 0", "Au 2.041 2.041 0", "Au -2.041 -2.041 0", "Au 2.041 0 2.041", "Au 0 -2.041 2.041", "Au -2.041 0 -2.041", "Au 0 2.041 -2.041", "Au 0 2.041 2.041", "Au -2.041 0 2.041", "Au -2.041 2.041 0", "Au 0 -2.041 -2.041", "Au 2.041 0 -2.041", "Au 2.041 -2.041 0", "Au 0 0 4.137", "Au 0 4.137 0", "Au -4.137 0 0", "Au 4.137 0 0", "Au 0 -4.137 0", "Au 0 0 -4.137"]}}, "run_times": ["r²SCAN relaxation of the perfect crystal in our DFT code (1 atoms): 6 s on 8 vCPUs (AMD EPYC).", "r²SCAN relaxations from several starts, without symmetry, in our DFT code (64 atoms): 1,372 s on 16 vCPUs (Intel Xeon).", "r²SCAN search for lower electronic states in our DFT code (64 atoms): 731 s on 16 vCPUs (AMD EPYC 9755).", "PBEsol stresses of the perfect crystal, for its volume, in our DFT code (1 atoms): 8 s on 8 vCPUs (AMD EPYC).", "PBEsol search for lower electronic states in our DFT code (64 atoms): 134 s on 16 vCPUs (AMD EPYC 9R45).", "RPBE stresses of the perfect crystal, for its volume, in our DFT code (1 atoms): 7 s on 8 vCPUs (AMD EPYC).", "RPBE search for lower electronic states in our DFT code (64 atoms): 178 s on 16 vCPUs (Intel Xeon).", "r²SCAN relaxation in our DFT code (216 atoms): 169 s on 16 vCPUs (Intel Xeon 6975P-C).", "r²SCAN residual resistivity in our DFT code, 3 runs (64 to 216 atoms): 62 to 811 s each on 16 vCPUs (AMD EPYC 9755, Intel Xeon 6975P-C).", "PBEsol residual resistivity in our DFT code, in which at least one calculation stopped for want of memory: 589 s on 16 vCPUs (Intel Xeon 6975P-C).", "PBEsol residual resistivity in our DFT code (216 atoms): 452 s on 32 vCPUs (Intel Xeon).", "RPBE residual resistivity in our DFT code (216 atoms): 720 s on 16 vCPUs (AMD EPYC 9755).", "LAK stresses of the perfect crystal, for its volume, in our DFT code (1 atoms): 8 s on 8 vCPUs (AMD EPYC).", "LAK residual resistivity in our DFT code, in which at least one calculation stopped for want of memory: 311 s on 16 vCPUs (Intel Xeon 6975P-C).", "LAK residual resistivity in our DFT code (216 atoms): 746 s on 32 vCPUs (Intel Xeon).", "r²SCAN+SOC residual resistivity in our DFT code (64 atoms): 656 s on 16 vCPUs (AMD EPYC 9755).", "r²SCAN single point on the perfect supercell in our DFT code, 2 runs (64 to 216 atoms): 9 to 58 s each on 16 vCPUs (AMD EPYC).", "PBEsol single point on the perfect supercell in our DFT code (216 atoms): 45 s on 16 vCPUs (AMD EPYC).", "RPBE single point on the perfect supercell in our DFT code (216 atoms): 45 s on 16 vCPUs (AMD EPYC).", "r²SCAN stresses of the perfect crystal, for its volume, in our DFT code (1 atoms): 6 s on 8 vCPUs (AMD EPYC)."]}